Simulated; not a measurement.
{"formula": "LiLa2IrO6", "space_group": "P2_1/c", "property": "a calculation that gave no result", "of": {"calculation": "magnetocrystalline anisotropy", "settings": {"functional": "r2SCAN", "self-consistent": false}}, "method": {"name": "magnetocrystalline anisotropy, for the crystal as relaxed in r²SCAN", "program": "dft"}, "notes": ["The remaining notes are on the crystal's structure and ground state.", "The magnetic orders were compared without spin–orbit coupling, which is strong on Ir, and can change which is lowest.", "r²SCAN can choose the wrong magnetic order, or give one to a crystal that really has none."], "caution": "The crystal's structure or ground state is in some doubt; see the notes after the results.", "structure": {"cell": {"a": 5.528, "b": 5.627, "c": 9.566, "beta": 124.04}, "sites": [["Li", "2a", 0, 0, 0], ["La", "4e", 0.2366, 0.0505, 0.7456], ["Ir", "2d", 0.5, 0, 0.5], ["O", "4e", 0.1663, 0.1993, 0.4558], ["O", "4e", 0.2679, 0.7203, 0.4592], ["O", "4e", 0.3325, 0.0171, 0.2541]], "relaxed_in": "r²SCAN", "starting_structure": "a measured one from the Crystallography Open Database"}, "ground_state": {"method": "r²SCAN", "program": "dft", "energy_above_hull_meV_per_atom": 0, "magnetic_order": "antiferromagnetic"}, "notes_on_the_results": {"notes": ["The anisotropy is not settled, since second variation couldn't be solved, and self-consistent runs alone aren't made for an order of so low a symmetry. The finest k-mesh has 45 points, with a smearing of 0.05 eV.", "The remaining notes are on the crystal's structure and ground state.", "The ground state's band edges weren't searched for again with spin–orbit coupling, so its gap with that may be too wide.", "Without a U, the gap in r²SCAN of a compound with moments on an open d shell can be several times too narrow.", "By the formula's charges, its Ir has four 5d electrons, and in an octahedron spin–orbit coupling usually leaves such an ion with no moment (J = 0). So the real crystal may well have no moments on Ir, and no order of them. In our tests K₂OsBr₆ and Ba₂YIrO₆ kept their moments even with the coupling, though both are really non-magnetic (Warzanowski et al., doi:10.1103/PhysRevB.108.125120, 2023; and Hammerath et al., arXiv:1707.06027, 2017)."]}, "run_times": {"this_calculation": ["r²SCAN single point with force-theorem magnetic anisotropy, stopped by an error (40 atoms, 45 k-points, spin-polarised): 3.2 min on 16 vCPUs (AMD EPYC).", "r²SCAN single point (40 atoms, 45 k-points, spin-polarised): 75 s on 16 vCPUs (AMD EPYC).", "pymatgen, Ewald sums of magnetic dipoles: 1 s on 4 vCPUs (AMD EPYC).", "Together these used 71 vCPU-minutes."]}}